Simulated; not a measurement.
{"formula": "PbSeO3", "space_group": "P2_1/c", "property": "band gap", "method": {"name": "HSE06, without phonons or spin–orbit coupling, but for the values that name the coupling", "program": "dft", "known_error": "In our tests on 56 compounds of Tl, Pb or Bi, HSE06 without spin–orbit coupling missed the measured gap by 0.5 eV on average, and was usually too wide."}, "notes": ["HSE06's band edges were sought on its k-mesh, at points where the ground state's bands lie at or near their edges, and where its own levels pointed to a narrower gap. So a place that symmetry doesn't fix is usually taken from those bands, and is only rough.", "The change that spin–orbit coupling makes to the gap is from HSE06 made self-consistent with it.", "HSE06's band edges weren't searched for again with the coupling, so its gap with that may really be narrower.", "In our tests on 16 gaps under 4 eV, HSE06 with the coupling was 0.2 eV narrower than measured on average, and it can be 1 eV narrower in an ionic crystal.", "Coordinates of k are in the reciprocal axes of the conventional cell."], "caution": "The crystal's structure or ground state is in some doubt; see the notes after the results.", "values": {"band_gap_eV": 4.52, "gap_type": "indirect", "valence_top_at": "near k = (0.33, 0, −0.33)", "conduction_bottom_at": "near k = (0.06, 0.45, −0.09)", "least_direct_gap_eV": 4.65, "least_direct_gap_at": "near k = (0.06, 0.38, −0.09)", "band_gap_with_spin_orbit_eV": 4.17, "least_direct_gap_with_spin_orbit_eV": 4.3}, "measured": ["Measured on PbSeO3 (P21/m): band gap 3.17 eV."], "structure": {"cell": {"a": 9.21, "b": 8.089, "c": 8.873, "beta": 103.71}, "sites": [["Pb", "4e", 0.0011, 0.1633, 0.1756], ["Pb", "4e", 0.3981, 0.6843, 0.7727], ["Se", "4e", 0.203, 0.5071, 0.0502], ["Se", "4e", 0.3217, 0.1006, 0.9417], ["O", "4e", 0.1304, 0.6761, 0.1244], ["O", "4e", 0.1329, 0.1283, 0.8739], ["O", "4e", 0.1551, 0.5561, 0.8564], ["O", "4e", 0.3269, 0.6104, 0.4572], ["O", "4e", 0.352, 0.156, 0.13], ["O", "4e", 0.3866, 0.5544, 0.1018]], "relaxed_in": "r²SCAN", "starting_structure": "a measured one from the Crystallography Open Database"}, "ground_state": {"method": "r²SCAN", "program": "dft", "energy_above_hull_meV_per_atom": 0, "band_gap_eV": 3.76, "band_gap_with_spin_orbit_eV": 3.46, "magnetic_order": "none"}, "notes_on_the_results": {"notes": ["The remaining notes are on the crystal's structure and ground state.", "The ground state's band edges weren't searched for again with spin–orbit coupling, so its gap with that may be too wide."]}, "run_times": {"this_property": ["HSE06 single point with band energies, 2 runs (40 atoms): 52 s (6 k-points, bands at 4 k-points) and 1.9 min (12 k-points, bands at 9 k-points) on 16 vCPUs (Intel Xeon).", "HSE06+SOC single point with band energies (40 atoms, 6 k-points, bands at 4 k-points): 6.0 min on 32 vCPUs (Intel Xeon).", "Together these used 3.9 vCPU-hours."]}}